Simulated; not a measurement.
{"formula": "RuGa3", "space_group": "P4_2/mnm", "property": "point defect", "of": {"defect": "C on Ga's site", "site": ["Ga", "4c", 0, 0.5, 0]}, "method": {"name": "HSE06 supercell at one k-point, with the atoms held where r²SCAN left them after a search in PBEsol, and corrected for its size", "program": "VASP 6.6.1, with our DFT code for the band gap and the permittivities, and pydefect 0.10.1 for the correction", "known_error": "Twenty donors' levels were 0.13 eV from measured ones on average, but the eight deeper than 0.1 eV were 0.3 off and the worst 1.2."}, "notes": ["Charges from +1 to −1 were calculated, in a supercell of 64 atoms whose images lie 11.3 Å apart. There, at one mean-value k-point, away from Γ, VASP relaxed eleven defect structures with PBEsol, and then, with r²SCAN, the best at each charge that the defect held. A relaxation stops, often at its first step in the second functional, once it is predicted to gain under 4 meV more in the first or 8 meV in the second, and that gain is counted. One that runs out of steps may have up to 50 meV left. The size correction (after Kumagai and Oba) uses a static permittivity of 31 to 40 by axis. Of two sites it is on the one that is lowest at a charge of +1, by 0.99 eV in PBEsol. Its other charges were started only there, and on another site its levels may differ.", "Only the nearest neighbours are listed, so longer bonds may be left out.", "A shallow level's depth isn't the hybrid's own, since the model takes its mass and permittivity from the study in r²SCAN.", "The remaining notes are on the crystal's structure and ground state.", "In an intermetallic compound, boride, carbide or silicide of a transition metal, the gap in r²SCAN can be too wide as well as too narrow."], "caution": "Some of these results are doubtful; see the notes after them.", "structure": {"cell": {"a": 6.461, "c": 6.727}, "sites": [["Ru", "4f", 0.1598, 0.1598, 0], ["Ga", "4c", 0, 0.5, 0], ["Ga", "8j", 0.3455, 0.3455, 0.2655]], "relaxed_in": "r²SCAN", "starting_structure": "a measured one from the Crystallography Open Database"}, "values": {"host_band_gap_eV": 0.8, "stable_charges": [1, 0], "further_charges_may_be_stable": true, "transition_levels": [{"charges": "+1/0", "above_valence_band_eV": 0.8, "below_conduction_band_eV": 0.0, "kind": "shallow donor"}]}, "ground_state": {"method": "r²SCAN", "program": "our DFT code", "energy_above_hull_meV_per_atom": 0, "magnetic_order": "none"}, "notes_on_the_results": {"notes": ["VASP then ran HSE06 on two of the defect's structures and on the perfect cell, with the atoms held. Those are the states that were stable in r²SCAN or might become so, and the hybrid hasn't tested any other charge. The valence-band top is the perfect cell's highest level, moved by r²SCAN's step from its k-point to the true top, and the gap of 0.8 eV is HSE06's by our DFT code.", "As the Fermi level rises through the gap, the defect's charge goes from +1 to 0. (+1/0) is shallow: no deeper state of its electron was found, and a hydrogen-like model with a calculated band mass of 0.71 free-electron masses binds it by under 0.01 eV. No negative state was found to be stable in the gap.", "Counting from the valence-band top, the study from r²SCAN's energies, in the same gap, has (+1/0) shallow, under 0.01 eV from the conduction-band bottom by a hydrogen-like model.", "At a charge of +1, it has 2 Ru at 1.93 Å and 4 Ga at 2.90 Å, where Ga had 2 Ru at 2.43 Å and 4 Ga at 2.91 Å.", "In HSE06 some of the charge is in a band at a charge of 0, so that state is left out.", "This method can miss carriers that trap themselves on low-spin Co in its oxides, so it may miss one on Ru here, and a shallow level may in truth be deep. At a charge of −1 the extra electrons spread widely from each of the search's usual starting structures that settled in PBEsol, whose conduction band lies too low. A DX centre isn't ruled out.", "These further numbers aren't settled. A state at a charge of 0 isn't counted, since some of the charge is in a band. If it is counted, then by HSE06's own states, at +1 and 0, (+1/0) lies 0.06 eV inside the conduction band. The energy of so spread an electron depends on the cell. At its one k-point, the perfect crystal's lowest empty level lies 0.36 eV above the conduction-band bottom, and the electron gains up to 0.12 eV by exchange with itself."]}, "run_times": {"this_property": ["Our DFT code, r²SCAN single point (16 atoms, 36 k-points): 17 s on 4 vCPUs (Intel Xeon).", "Our DFT code, HSE06 single point with band energies (16 atoms, 54 k-points, bands at 5 k-points): 3.5 min on 16 vCPUs (Intel Xeon).", "Our DFT code, r²SCAN single point with band energies (16 atoms, 5×5×5 k-mesh, bands at 4 k-points): 21 s on 4 vCPUs (Intel Xeon Platinum 8259CL).", "Our DFT code, r²SCAN DFPT Γ-point phonons, permittivity and Born charges with their ground state (16 atoms, 5×5×5 k-mesh, further k-points of its own for the field's response): 2.9 min on 16 vCPUs (AMD EPYC).", "pydefect, finite-size charge corrections, 11 runs: 2 to 3 s each on 4 vCPUs, summing to 30 s.", "Its runs, timed or not, include those on the perfect crystal, and the semilocal search for the defect's structures."]}}